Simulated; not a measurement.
{"molecule": "AuCl", "what": "The cross section and rate for the ionisation of gold monochloride by electrons, with its polarisability, in the gas", "formula": "AuCl", "about": "Each species is calculated as one molecule in vacuum, in its lowest form found. Molecules are chosen to fill series, and some have never been made.", "series": ["The ions of MCl, in the gas", "The ions of AuX, in the gas", "The ions of AuClₙ, in the gas"], "method": {"structure": "The lowest form found of the neutral, a singlet, from starts that the learned potential OrbMol-v2 proposed. It was relaxed in ωB97X-D3(BJ), in PySCF.", "cross_section": "The binary-encounter-Bethe (BEB) model of Kim and Rudd (Phys. Rev. A 50, 3954), a formula with no fitted constant, on the binding and kinetic energies of Hartree–Fock orbitals from PySCF 2.15.1. Those are in def2-TZVP. The level with the largest share (96%) of the orbital that ωB97X-D3(BJ)'s ion lacks is moved to ωB97M-V's vertical ionisation energy, as is any that lies above that, and the others keep Hartree–Fock's energies, which are often too deep. The rates depend strongly on those levels, so they're rougher than the peak. It's the total over all the ions that a collision gives, but leaves out excitation followed by autoionisation. Orbitals of like energies are listed together. Atoms beyond Ne have that basis uncontracted, and SBKJC core potentials, after Huo and Kim (Chem. Phys. Lett. 319, 576). Ionisation from those cores is left out.", "on_G₀W₀'s_levels": "The same sum, on ωB97X-D3(BJ)'s orbitals in that basis, with their binding energies from PySCF's G₀W₀ (density-fitted, by analytic continuation), and with no level moved. Each estimates a band of the photoelectron spectrum, without spin–orbit coupling, though beyond about 20 eV a real band often breaks up into satellites. Levels that DFT puts deeper than 40 eV only keep DFT's energies, and are marked so. A level's make-up is Löwdin's, in the free atoms' orbitals.", "dipole_and_polarisability": "ωB97M-V without its VV10 term, in PySCF, with all electrons in x2c-TZVPPall and diffuse functions. The polarisability is the electronic part alone, from the dipole in small static fields."}, "checks_against_measurements": ["On 1 measured peak cross section of a transition metal's compound, BEB on Hartree–Fock's levels is off by 0.30 Å² (2.0%), but that is too few to judge. BEB on G₀W₀'s levels is off by 9.7%.", "The rates, and the cross sections away from the peak, aren't checked.", "On 23 measured first photoelectron bands of transition metals' compounds (mostly closed shells), G₀W₀ is off by a mean of 0.25 eV (2.6%) and at most 0.7 eV, which passes the limit of 5% that was set beforehand. Their deeper levels aren't checked.", "On 16 measured polarisabilities (of hydrides, halides, three metallocenes and OsO4), ωB97M-V is off by a mean of 0.31 Å³ (3.6%), which passes the limit of 6% that was set beforehand, as do its trends. It had no case like this one, so this counts as unchecked."], "vertical_ionisation_energy_eV": {"ωB97M-V": 10.28, "PBE0-D3(BJ)": 10.27, "r²SCAN-D4": 10.27, "B2GP-PLYP-D3(BJ)": 10.39, "CCSD(T)": 10.39}, "Hartree–Fock_orbitals_[binding_eV,kinetic_eV,electrons]": [[10.8, 32.3, 4, "moved to the ionisation energy"], [10.9, 36.5, 2], [13.6, 69.1, 4], [14.5, 59.7, 4], [14.9, 50.2, 2], [27.9, 15.4, 2], [76.2, 67.8, 6], [128.7, 52.1, 2]], "BEB_cross_section_Å²": {"12 eV": 0.54, "15 eV": 1.71, "20 eV": 3.96, "30 eV": 6.76, "50 eV": 8.95, "70 eV": 9.38, "100 eV": 9.13, "200 eV": 7.34, "500 eV": 4.38, "1000 eV": 2.68}, "its_peak": {"eV": 72, "Å²": 9.38}, "BEB_rate_coefficient_for_Maxwellian_electrons_m³_per_s": {"kT = 2 eV": {"value": 2.8e-16, "with_the_methods'_highest_and_lowest_ionisation_energies": [2.6e-16, 2.8e-16]}, "kT = 3 eV": {"value": 2.2e-15, "with_the_methods'_highest_and_lowest_ionisation_energies": [2.2e-15, 2.3e-15]}, "kT = 5 eV": {"value": 1.4e-14, "with_the_methods'_highest_and_lowest_ionisation_energies": [1.4e-14, 1.4e-14]}, "kT = 10 eV": {"value": 7e-14, "with_the_methods'_highest_and_lowest_ionisation_energies": [6.9e-14, 7e-14]}}, "on_G₀W₀'s_levels": {"G₀W₀_levels_[binding_eV,kinetic_eV,electrons,make-up]": [[10.4, 36.6, 4, "77% Cl 3p, 22% Au 5d"], [10.7, 40.2, 2, "38% Au 5d, 33% Cl 3p"], [12.1, 68.1, 4, "100% Au 5d"], [13.0, 54.6, 4, "78% Au 5d, 22% Cl 3p"], [13.8, 44.8, 2, "51% Au 5d, 43% Cl 3p"], [24.0, 15.7, 2, "92% Cl 3s"], [67.8, 68.6, 6, "100% Au 5p", "DFT's"], [116.4, 53.7, 2, "100% Au 5s", "DFT's"]], "BEB_cross_section_Å²": {"12 eV": 0.501, "15 eV": 2.03, "20 eV": 4.48, "30 eV": 7.52, "50 eV": 9.83, "70 eV": 10.3, "100 eV": 9.98, "200 eV": 8.0, "500 eV": 4.76, "1000 eV": 2.9}, "its_peak": {"eV": 72, "Å²": 10.3}, "BEB_rate_coefficient_for_Maxwellian_electrons_m³_per_s": {"kT = 2 eV": 3e-16, "kT = 3 eV": 2.5e-15, "kT = 5 eV": 1.6e-14, "kT = 10 eV": 7.8e-14}, "agreement": "Its first level, at 10.35 eV, is 1% below ωB97M-V's vertical ionisation energy without its spin–orbit shift. Its peak is 9% above that on Hartree–Fock's levels, and its rate at kT = 3 eV is 12% above theirs."}, "in_ωB97M-V": {"dipole_moment_D": 4.24, "mean_polarisability_Å³": 6.71}, "atoms_in_ωB97X-D3(BJ)_Å": "Au 0.000 0.000 0.000; Cl 0.397 0.908 2.003", "notes_on_the_results": {"doubts": ["The spin–orbit shift, which is only rough for a transition metal's ions, is 0.15 eV for the vertical ionisation energy."]}, "run_times": ["ωB97X-D3(BJ) relaxations of a neutral species, with its vibrations, and its single points in four functionals and with spin–orbit coupling, and its ions at that structure, its Hartree–Fock orbitals and its dipole in small fields, in PySCF (2 atoms): 180 s on 4 vCPUs (AMD EPYC).", "ωB97X-D3(BJ) single points of a neutral and its cation, with the neutral's Hartree–Fock orbitals and G0W0 levels, in PySCF (2 atoms): 24 s on 4 vCPUs (Intel Xeon)."]}